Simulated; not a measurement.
{"kind": "the pinning of a ferroelectric domain wall by a point defect", "material": "ZnO", "phase": "wurtzite (P6₃mc), whose non-polar parent has flat hexagonal layers. That phase is assumed, and needn't be the stable one, nor switch in practice", "condition": "on its own relaxed lattice", "wall": "180° wall on (10-10), the zigzag inversion boundary IDB*", "defect": "Al in place of Zn, with a charge of +1", "site": "at (0.333, 0.667, 0) of the non-polar parent's cell", "method": "Plane-wave PAW DFT at 0 K, with no applied field and no zero-point energy, in our DFT code, whose builds are named with the runs below. The main method is r²SCAN+rVV10, on whose forces the structures were relaxed. The periodic cell has 216 sites and two walls, and is 25 Å long. Its vectors are held at the clean cell's, midway through a step. The defect repeats every 9.7 Å along the wall, one to 101 Å², and every energy is for that area. A uniform background balances its charge, with no correction. Its images make a charged sheet, whose field can attract a wall that is more polarisable than a domain. One wall was put at 4 places, 2.8 Å apart. At each, the defect began on its own site, wherever the switching had carried that, and its diffusion wasn't searched. Deep in a domain the defect lies 7.5 Å or more from either wall. Each time DFT relaxed it, the learned potential PET-MAD then relaxed 11 shaken copies, and DFT tried the lowest other forms that it found, and those from the wall's other places, if any. A wall's stated distance leaves out any slide or lean of under a fifth of a step. At its lowest place, the host's moves and any empty site count from a clean cell whose wall lies only about there, which can shift them by 0.1 Å or more. A climbing elastic band joins each place to the next. It began on the clean wall's path, and on another too where PET-MAD found a lower one from other orders of the moving rows. The wall was held flat, so that all the rows of atoms in one plane reverse together, and PET-MAD proposed the band's steps. A wall that moves row by row meets lower barriers. The values in r²SCAN, PBEsol, LDA and HSE06 are single points on the main method's structures, stretched to each one's own lattice, which tend to agree better than separate relaxations would. Our DFT code's energies are on a shifted 2×2×1 k-mesh, at a cutoff of 540 eV (510 in HSE06). Its search for lower electronic states was on for each of those points, which were closed shells, without spin.", "numerical_checks": "For 55 cases in AlN, GaN and ZnO, a cell of 1.5 or 2 times the area, with longer columns, changed 54 bindings by 0.012 eV on average (7% of their mean size, and 0.15 eV at most, though some under 0.04 eV rose by half or more), and one by 0.22 eV, or 46% (GaN's N vacancy with a charge of +3, which took another form in the wider cell). But the barrier through the defect, less the clean wall's, fell in 46 of the 47 that have one, on average by about 100% of its mean size, and in nine enough to change its sign. For three defects in PbTiO₃, at 2.25 times the area, those two changes were 27% and 87%. For six at HfO₂'s Pbca wall, at twice the area, they were 7% and 104%, and for a charged vacancy the second changed sign. At another of HfO₂'s (010) walls three bindings fell by 8 to 38%, most for a charged vacancy that had held the wall partway through a step. So barriers, and such bindings, hold only for the cell that is named. Other walls of fluorites, and the niobates, hadn't been compared so. In 16 cases VASP's bindings on the same structures differed by 4% on average. Three times as many shaken copies changed none of 15 defects in AlN, HfO₂ and PbTiO₃ by over 1 meV, but shakes can miss a lower form altogether. Only fluorites can have had such starts, and the method says if they did. ", "series": ["The 180° wall on (10-10), the zigzag inversion boundary IDB*, in ZnO, on its own relaxed lattice, with a defect at (0.333, 0.667, 0) of the non-polar parent's cell, in a supercell of 216 sites, changing the defect", "The 180° wall on (10-10), the zigzag inversion boundary IDB*, in ZnO, with Al in place of Zn, with a charge of +1, at (0.333, 0.667, 0) of the non-polar parent's cell, changing the cell's width"], "lab_check": "No measured barrier or binding energy was found, nor any directly measured wall energy, so those are unchecked. The main method met five of six marks on walls' structure and gap, which were set beforehand. At GaN's (10-10) wall one domain's Ga layers lie 7.5 pm along c from the other's N layers, against a measured 8 ± 1 (7% less), and the wall expands by 4.7 pm, against 0 ± 4, which is the miss (1.7% of the planes' spacing; Labat et al., doi:10.1021/acsnano.5b03857). That plane is lower than (11-20), as is seen. The gap there is unchanged within 0.4%, where luminescence suggests a fall of 0.55% (arXiv:1607.04036). That met its mark only barely, so small changes of a gap shouldn't be trusted. In GaN with 31% Sc, the steps between facing columns are 2% larger for the metals, and 15% smaller for N, than those imaged in a film that its authors modelled at that share (arXiv:2312.08645).", "frame": "The wall lies in the xy plane, with the domain A above it and B below, and a step moves it upwards, so that B grows. From the non-polar parent, A's cations are shifted against its anions towards +x, and B's towards −x, and at a 90° wall both towards +z as well. A row is a line of atoms along x.", "meanings": "The binding energy is how far the lowest of the wall's places lies below the defect deep in the domain that it prefers. It's about zero or negative for a defect that repels the wall. The highest climb is the largest rise from any place to a later one as the wall passes, where steps beyond those calculated are taken to have the clean barrier.", "binding_energy_eV": {"r²SCAN+rVV10": 0.118, "r²SCAN": 0.118, "PBEsol": 0.114, "LDA": 0.118, "HSE06": 0.117}, "energy_deep_in_B_less_that_deep_in_A_eV": {"r²SCAN+rVV10": 0.0, "r²SCAN": 0.0, "PBEsol": -0.001, "LDA": 0.0, "HSE06": -0.001}, "clean_wall's_barrier_eV": {"r²SCAN+rVV10": 1.5, "r²SCAN": 1.477, "PBEsol": 1.46, "LDA": 1.59, "HSE06": 1.474}, "barrier_of_the_step_through_the_defect_upwards_and_downwards_eV": {"r²SCAN+rVV10": [1.463, 1.62], "r²SCAN": [1.445, 1.597], "PBEsol": [1.334, 1.477], "LDA": [1.437, 1.586], "HSE06": [1.445, 1.59]}, "highest_climb_to_pass_the_defect_upwards_and_downwards_eV": {"r²SCAN+rVV10": [1.622, 1.62], "r²SCAN": [1.599, 1.597], "PBEsol": [1.575, 1.575], "LDA": [1.709, 1.708], "HSE06": [1.596, 1.592]}, "agreement": "The methods agree on the sign of the defect's binding energy to the wall, and span 3% of the largest value. The methods disagree on the sign of the barrier of the step through the defect, as the mean of its two directions, less the clean wall's, and span 154% of the largest value. The methods agree on the sign of the highest climb to pass the defect, in the harder direction, less the clean wall's barrier, and span 6% of the largest value.", "as_the_wall_passes": {"states": ["defect deep in A", "wall 3.7 Å below the defect", "top of band 1", "wall 0.9 Å below the defect", "top of band 2", "wall 1.9 Å above the defect", "top of band 3", "wall 4.7 Å above the defect", "defect deep in B"], "energies_eV": {"r²SCAN+rVV10": [0.0, 0.02, 1.416, 0.038, 1.501, -0.118, 1.504, -0.008, 0.0], "r²SCAN": [0.0, 0.02, 1.396, 0.034, 1.479, -0.119, 1.48, -0.009, 0.0], "PBEsol": [0.0, 0.018, 1.374, 0.028, 1.363, -0.114, 1.461, -0.01, -0.001], "LDA": [0.0, 0.019, 1.497, 0.031, 1.468, -0.118, 1.591, -0.01, 0.0], "HSE06": [0.0, 0.021, 1.403, 0.026, 1.471, -0.118, 1.477, -0.011, -0.001]}}, "in_r²SCAN+rVV10": {"clean_wall_energy_mJ_per_m2": 185, "single_domain": {"lattice_Å": {"a": 3.226, "c": 5.195}, "change_of_polarisation_as_the_wall_passes_by_Berry_phases_µC_per_cm2": 170.3}, "deep_in_A": {"Al in place of Zn": {"distances_to_the_nearest_counter_ions_Å": [1.79, 1.79, 1.79, 1.79, 3.21], "Bader_charge": 2.56}, "furthest_move_of_a_host_atom": "O, by 0.19 Å"}, "deep_in_B": {"Al in place of Zn": {"distances_to_the_nearest_counter_ions_Å": [1.79, 1.79, 1.79, 1.79, 3.21], "Bader_charge": 2.56}, "furthest_move_of_a_host_atom": "O, by 0.19 Å"}, "at_the_lowest_of_the_wall's_places": {"Al in place of Zn": {"distances_to_the_nearest_counter_ions_Å": [1.78, 1.78, 1.79, 1.79, 3.22], "Bader_charge": 2.56}, "furthest_move_of_a_host_atom": "O, by 0.19 Å"}}, "from_the_last_filled_level_to_the_first_empty_one_on_the_k-mesh_deep_in_A_deep_in_B_and_at_the_lowest_place_eV": {"about": "The charged sheet bends the bands across this cell, which can narrow these by 1 eV or more, and in a squat cell its images can widen them. So they're neither the crystal's gap nor a lone defect's level.", "r²SCAN+rVV10": [1.84, 1.84, 1.82], "HSE06": [3.04, 3.04, 3.02], "with_the_walls_and_no_defect": {"r²SCAN+rVV10": 2.0, "HSE06": 3.25}}, "structure_in_r²SCAN+rVV10": {"about": "The atoms within 3.9 Å of the defect at the lowest of the wall's places, in Å from it.", "atoms": ["Al 0.000 0.000 0.000", "O 0.555 1.472 0.829", "O 0.555 -1.471 0.829", "O 0.567 0.000 -1.697", "O -1.793 0.000 -0.013", "Zn -2.553 -1.620 0.894", "Zn -2.553 1.620 0.894", "Zn 2.590 0.000 -1.885", "Zn -2.603 0.000 -1.892", "O 3.221 0.000 -0.020", "Zn 0.018 -3.225 0.002", "Zn 0.017 3.228 0.000", "Zn -0.001 -1.623 -2.795", "Zn -0.001 1.625 -2.796", "Zn 2.661 1.613 0.895", "Zn 2.664 -1.613 0.895", "Zn 0.636 -1.604 2.862", "Zn 0.636 1.602 2.864", "O -1.951 -3.220 -0.019", "O 0.042 -0.002 3.765", "O -1.951 3.220 -0.019", "O 0.636 -3.219 -1.857", "O -1.963 -1.608 -2.788", "O -1.964 1.608 -2.789", "O 0.636 3.219 -1.857"]}, "run_times": ["r²SCAN+rVV10 relaxation of the unit cell in our DFT code, with starts or steps proposed by the learned potential PET-MAD, and its Berry phases (4 atoms): 22 s on 8 vCPUs (AMD EPYC).", "r²SCAN+rVV10 relaxations and elastic bands of a clean wall in our DFT code, with starts or steps proposed by the learned potential PET-MAD (36 atoms): 310 s on 8 vCPUs (AMD EPYC).", "r²SCAN+rVV10 single points in our DFT code, with a search for lower electronic states (36 atoms): 49 s on 8 vCPUs (AMD EPYC).", "r²SCAN+rVV10 relaxations and elastic bands of the clean wall in the defect's cell, in our DFT code, with starts or steps proposed by the learned potential PET-MAD (216 atoms): 1,826 s on 32 vCPUs (AMD EPYC).", "r²SCAN+rVV10 relaxations of the defect with the wall at one place, in our DFT code, with starts or steps proposed by the learned potential PET-MAD, 6 runs (216 atoms): 170 to 263 s each on 16 vCPUs (AMD EPYC, Intel Xeon).", "r²SCAN+rVV10 relaxations in our DFT code, where the defect's forms at the wall's places differed, from each other's: 7 s on 16 vCPUs (AMD EPYC).", "r²SCAN+rVV10 elastic bands of one step of the wall, in our DFT code, with starts or steps proposed by the learned potential PET-MAD, 3 runs (216 atoms): 1,165 to 2,696 s each on 16 vCPUs (AMD EPYC).", "r²SCAN+rVV10 single points in our DFT code, with a search for lower electronic states, 2 runs (216 atoms): 296 to 684 s each on 16 vCPUs (AMD EPYC).", "r²SCAN relaxation of the unit cell in our DFT code, with starts or steps proposed by the learned potential PET-MAD, and its Berry phases (4 atoms): 23 s on 8 vCPUs (AMD EPYC).", "r²SCAN single points in our DFT code, with a search for lower electronic states, 2 runs (216 atoms): 309 to 1,254 s each on 16 vCPUs (AMD EPYC, Intel Xeon).", "PBEsol relaxation of the unit cell in our DFT code, with starts or steps proposed by the learned potential PET-MAD, and its Berry phases (4 atoms): 19 s on 8 vCPUs (AMD EPYC).", "PBEsol single points in our DFT code, with a search for lower electronic states, 2 runs (216 atoms): 269 to 417 s each on 16 vCPUs (AMD EPYC).", "LDA relaxation of the unit cell in our DFT code, with starts or steps proposed by the learned potential PET-MAD, and its Berry phases (4 atoms): 22 s on 8 vCPUs (AMD EPYC).", "LDA single points in our DFT code, with a search for lower electronic states, 2 runs (216 atoms): 228 to 420 s each on 16 vCPUs (AMD EPYC).", "HSE06 relaxation of the unit cell in our DFT code, with starts or steps proposed by the learned potential PET-MAD (4 atoms): 25 s on 8 vCPUs (AMD EPYC).", "HSE06 single points in our DFT code, with a search for lower electronic states, 2 runs (216 atoms): 111 to 197 s each on one H200."]}